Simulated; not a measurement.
{"formula": "Ag2CdSnS4", "space_group": "Pmn2_1", "property": "dielectric response", "method": {"name": "r²SCAN perturbation theory for the field, and r²SCAN+rVV10 finite displacements for the vibrations, at 0 K", "program": "dft", "known_error": "In our tests against measurements, in r²SCAN, electronic permittivities over 5, in transition metals' compounds, were typically 16% too high (12 crystals), and static ones under 20 in those compounds were 13% off (10, mostly measured at room temperature)."}, "notes": ["In our tests on crystals that have gaps under 1.5 eV and no Pb or Bi, the electronic permittivity was up to 40% off.", "The indices and the reflectance, at normal incidence, hold well below the gap and above the vibrations, and the polarisability is by Clausius and Mossotti's relation. A single permittivity is a mean over directions, and the single index and the reflectance follow from the mean electronic permittivity. The principal indices are listed lowest first, and the birefringence is their spread.", "Tensors have x along a and y in the plane of a and b, and a Born tensor is that of the atom at its site's listed position, with a row for each direction of the field. An element's sites are numbered in the structure's order.", "The listed frequencies are harmonic, at Γ and transverse, with each degenerate set given once. Stability away from Γ wasn't calculated.", "The static permittivity is for a cell that keeps its shape, so it leaves out any part from a piezoelectric strain.", "The values leave out spin–orbit coupling.", "The remaining notes are on the crystal's structure and ground state.", "r²SCAN+rVV10 puts Cu's and Ag's filled d levels too high, so such a compound's gap is typically 0.6 to 1.1 eV too narrow, and can close."], "caution": "Some of these results are doubtful; see the notes after them.", "structure": {"cell": {"a": 7.993, "b": 7.169, "c": 6.752}, "sites": [["Ag", "4b", 0.2461, 0.1727, 0], ["Cd", "2a", 0, 0.3463, 0.4821], ["Sn", "2a", 0, 0.6691, 0.9857], ["S", "2a", 0, 0.3555, 0.8596], ["S", "2a", 0, 0.6725, 0.3424], ["S", "4b", 0.2433, 0.838, 0.8715]], "relaxed_in": "r²SCAN+rVV10", "starting_structure": "a calculated one from the Open Quantum Materials Database"}, "values": {"static_permittivity": 9.36, "electronic_permittivity": 6.6, "ionic_permittivity": 2.75, "refractive_index": 2.57, "principal_refractive_indices": [2.527, 2.566, 2.615], "birefringence": 0.088, "reflectance_below_the_gap": 0.193, "electronic_polarisability_Å3_per_formula_unit": 30.1, "static_permittivity_tensor": [[9.66, 0, 0], [0, 8.78, 0], [0, 0, 9.62]], "electronic_permittivity_tensor": [[6.39, 0, 0], [0, 6.58, 0], [0, 0, 6.84]], "born_charges_e": [{"site": "Ag", "mean": 1.07, "tensor": [[0.96, -0.06, -0.05], [0, 1.14, -0.02], [0.04, 0.07, 1.11]]}, {"site": "Cd", "mean": 2.24, "tensor": [[2.46, 0, 0], [0, 1.93, 0.15], [0, -0.23, 2.34]]}, {"site": "Sn", "mean": 3.05, "tensor": [[3.11, 0, 0], [0, 2.78, -0.04], [0, 0.04, 3.25]]}, {"site": "S1", "mean": -1.88, "tensor": [[-1.19, 0, 0], [0, -2.24, -0.62], [0, -0.51, -2.2]]}, {"site": "S2", "mean": -1.84, "tensor": [[-1.2, 0, 0], [0, -1.64, 0.33], [0, 0.46, -2.66]]}, {"site": "S3", "mean": -1.86, "tensor": [[-2.55, -0.21, 0.14], [-0.17, -1.56, 0.22], [0.21, 0.18, -1.47]]}], "infrared_active_frequencies_cm-1": [31, 32, 43, 44, 45, 56, 64, 65, 66, 69, 95, 106, 120, 123, 125, 131, 192, 216, 228, 234, 243, 247, 248, 252, 262, 263, 267, 273, 330, 333, 335, 342, 347, 347, 352], "permittivity_that_each_adds": [0.08, 0.0, 0.01, 0.0, 0.01, 0.0, 0.01, 0.0, 0.0, 0.02, 0.07, 0.11, 0.04, 0.14, 0.02, 0.0, 0.42, 0.45, 0.0, 0.08, 0.11, 0.15, 0.17, 0.09, 0.11, 0.01, 0.02, 0.02, 0.24, 0.0, 0.02, 0.01, 0.19, 0.0, 0.13], "other_optical_frequencies_cm-1": [24, 34, 41, 59, 118, 187, 227, 236, 256, 334], "highest_polar_longitudinal_frequency_cm-1": 366}, "ground_state": {"method": "r²SCAN+rVV10", "program": "dft", "energy_above_hull_meV_per_atom": 8, "magnetic_order": "none"}, "notes_on_the_results": {"notes": ["The least direct gap is only 0.71 eV in r²SCAN+rVV10, whose gaps are usually too narrow, so the electronic permittivity and the figures that grow with it may be too large. In our tests r²SCAN's ε∞ was 7% above measurement in GaAs, but 29% in Cu₂O, whose band edge has d states.", "Of the 2.75 that the ions add to the mean permittivity, 0.45 comes from the vibration at 216 cm⁻¹ (kinetic energy 84% S), 0.42 from that at 192 cm⁻¹ (81% S and 13% Ag) and 0.24 from that at 330 cm⁻¹ (80% S and 19% Sn). The lowest vibration that adds 0.1 or more is at 106 cm⁻¹ (39% Sn, 36% Ag, 14% Cd and 11% S), and adds 0.11. The polar vibrations' mean frequency, weighted by what each adds and taken over inverse squares, is 181 cm⁻¹. That leaves out those under 45 cm⁻¹, which together add only 0.09.", "The lowest optical vibration's kinetic energy is 85% Ag and 15% S, and the highest one's 81% S and 19% Sn."]}, "run_times": {"this_property": ["r²SCAN+rVV10 finite-difference Γ-point phonons with their ground state (16 atoms, 96 k-points): 4.5 min on 16 vCPUs (AMD EPYC).", "r²SCAN DFPT permittivity and Born charges with their ground state (16 atoms, 96 k-points, further k-points of its own for the field's response): 2.0 min on 16 vCPUs (AMD EPYC).", "Together these used 1.8 vCPU-hours."]}}